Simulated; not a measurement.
{"property": "core-level binding energies and their shifts (XPS)", "surface": "Si(100)-(2×1), with one OH and one H on each dimer, and every OH on the same side of the row", "species": "SnCl4 (tin tetrachloride), after a reaction on the surface. It is split into Cl3Sn (bonded to the surface's Si) and Cl (bonded to the surface's Si). Within the adsorbate 1 Sn–Cl bond opened. Within the slab 1 Si–Si bond opened.", "structure_from": "r²SCAN+rVV10 in our DFT code relaxed it, after a search with a learned potential. That search was for the whole adsorbate and met this product on the way, so other products may lie lower, and the barrier to it wasn't calculated. In that functional it lies at -1.48 eV from the clean slab and the free adsorbate.", "series": ["Core levels of the products of the adsorption of the compounds MCl4 on Si(100)-(2×1), with one OH and one H on each dimer, and every OH on the same side of the row, changing the central atom M", "Core levels of the products of the adsorption of SnCl4 on Si(100), changing how the surface is ended"], "slab": "The slab was cut from the bulk crystal, with 7 atomic layers and an H-capped back. The lowest 2 layers and their H are held. The best arrangements from annealing with the learned potential PET-MAD-S were at most 0.01 eV lower in DFT. Here its cell has 56 Si, 24 H, 4 O, Sn and 4 Cl in all, on 1.18 nm², which makes 0.85 of the added species per nm². The clean face is metastable, as a rearranged form of a slab of 84 atoms lies about 0.8 eV lower in r²SCAN+rVV10.", "definition": "A binding energy is the energy that takes one electron out of that atom's core shell, with the other electrons relaxed and the nuclei held, as in the main line of an X-ray photoelectron spectrum (XPS). It counts from the clean face's vacuum level, with the substrate's own lines held where they are on the clean face, as spectra are aligned in practice. A measured spectrum counts from the sample's Fermi level, and so lies several eV lower, so it's the distances between the lines here, the substrate's included, that compare with one. A shift is this line less the other, so that a positive one is a higher binding energy. Its initial-state part is the change in the depth of the shell's Kohn–Sham level without a hole, and its final-state part is the rest, which is negative where the hole is better screened. Satellites, multiplets and vibrations are left out.", "method": "Plane-wave PAW DFT in VASP 6.6.1, in r²SCAN, HSE06 and PBEsol, all on that one structure, with a cutoff of 450 eV, real-space projectors, Gaussian smearing of 0.05 eV, a shifted 2×2 mesh, and the Coulomb kernel cut off across the vacuum. The PAW files are Si_GW, H, O, Sn_d and Cl_GW. Each energy is the difference of two self-consistent total energies, with and without the hole (ΔSCF). The hole is spherical and has no spin, and the rest of the core is frozen. The runs have no spin. The electron leaves the slab. Our own classical correction turns the thin slab, with a hole in every cell, into a thick solid with one hole. It treats the hole as a charge in a layered dielectric (after Komsa and Pasquarello, Phys. Rev. Lett. 110, 095505, 2013), whose permittivity is the slab's own answer to a field in r²SCAN. With a hole the bands' fillings are held, with few or no empty bands, so VASP's warnings of too few bands and of their order are expected. The energy is minimised until a step gains under 3 meV, or for at most 16 steps (twice, if those still gain over 30), in PBEsol from the ground state's orbitals, and then in each other functional from the last one's. That aims at the state which grows out of the ground state, though where the hole pulls an empty level down, electrons can drift into it. HSE06 took one point of that mesh, plus r²SCAN's change from there to the whole mesh. Charges are Bader's, from critic2, and count the hole's own. They're only a rough guide to a shift, since a hole makes its atom's basin swell, and the border between two atoms of one element moves easily. So a species' gain of Bader electrons overstates what the hole draws from the slab, most of all where its atom is bonded to the surface. A bond here is a distance within about 0.4 Å of the sum of two covalent radii.", "scale": "The calculation gives only differences, so each functional is made to match one measured line of each element, which no shift depends on: Sn 3d5/2 at 484.9 eV from the Fermi level in white tin (as given by the X-Ray Data Booklet), with HSE06 made to match r²SCAN on SnMe4 gas instead; Cl 2p3/2 at 207.39 eV in HCl gas (as given by Beach, 1985); Si 2p3/2 at 107.1 eV in SiH4 gas (our estimate from the 107.3 eV that Ozaki et al., 2016 give for Si 2p, which we take for the doublet's centre). ", "known_errors": "Our lab check was on bare and ended faces of Si, Ge, diamond and SiC, small organic molecules on Si and Ge, and bare III–V faces. r²SCAN missed 31 measured shifts between two lines of one element in one sample by 0.12 eV on average, or 25% of their mean size (HSE06 by 0.12 eV and PBEsol by 0.14 eV), and by 0.6 at most, and had the right sign in 24 of the 25 of 0.2 eV or more. It missed 6 distances between lines of unlike elements by 0.17 eV on average, or 0.06% (HSE06 by 0.16 eV and PBEsol by 0.24 eV), and by 0.3 at most. In a change of those from one species or surface to another it missed by 0.23 eV, or 25% of the changes' mean size. That met our own marks. It had no case like this one, with such a species on this sort of substrate, so these values' errors may be larger. The scale of Sn is set in a metallic crystal, and carries over to other materials less well. On such scales r²SCAN's binding energies of gases were off from measurements by -0.1 to +0.1 eV for Sn, -1.2 to -0.3 eV for Ti, -1.1 to -0.3 eV for Cr, +0.3 to +0.4 eV for Fe and +0.2 to +0.9 eV for Co (at most 0.3%), and no other element was tested. A distance between such a line and another element's has that error too, and shifts between like compounds should be surer. On the molecules by which we chose the PAW files, r²SCAN's shifts differed on average from those of all-electron PySCF, whose whole core relaxes, by 0.03 eV for Sn (1%; 5 molecules; 0.17 eV in the final-state part alone), 0.09 eV for Cl (3%; 7 molecules; 0.03 eV in the final-state part alone) and 0.18 eV for Si (7%; 6 molecules; 0.11 eV in the final-state part alone). In tests on a few insulators and semiconductors, a line moved by 0.03 eV on average and 0.16 at most with the holes twice as far apart, at the same coverage (21 holes, in PBEsol); by 0.03 eV on average and 0.10 at most with a thicker slab (9 holes, in PBEsol); by 0.01 eV on average and 0.08 at most with a finer k-mesh (15 holes, in PBEsol); by 0.03 eV on average and 0.13 at most with a cutoff of 600 eV and exact projectors (9 holes, in r²SCAN). No shift of a surface species from a free molecule was checked against measurements, and such a one also has the error of the face's vacuum level. The lines are for this coverage, and include the field of the species in the other cells. In three PBEsol tests outside metals, a quarter of the coverage moved a line by 0.14 to 0.37 eV, or 14 to 27% of the species' change to the vacuum level. A line also depends on its structure: bonds 0.02 Å shorter moved one molecule's Hf 4f by 0.22 eV.", "substrate": {"about": "Its own lines are of a hole on one atom near the clean slab's middle, which is only 6 Å under its outermost atoms, moved by their initial-state shifts to the mean of that element's atoms there.", "binding_energy_eV": {"Si 2p3/2": {"r²SCAN": 103.57, "HSE06": 103.68, "PBEsol": 103.71}}, "standard_deviation_of_those_atoms'_levels_in_r²SCAN_eV": {"Si": 0.15}, "electronic_permittivity_in_the_slab's_middle_in_r²SCAN": 11.4, "change_of_the_vacuum_level_from_the_clean_face's_in_r²SCAN_eV": 0.96}, "lines": [{"line": "Sn 3d5/2", "atom": "Sn1", "which_is": "Sn in Cl3Sn, bonded to 3 Cl, and to Si of the surface", "atoms_like_it_with_itself": 1, "bond_lengths_ang": {"Cl": [2.34, 2.35, 2.38], "surface Si": [2.59]}, "height_over_the_clean_face's_outermost_heavy_atom_ang": 0.9, "doubt": "Its energy was slow to settle, probably as electrons drifted into a level that the hole pulls down. So every functional's value may include some or all of that transfer, and a measured line may be split, or lie higher. ", "binding_energy_eV": {"r²SCAN": 491.6, "HSE06": 491.72, "PBEsol": 491.31}, "shifts": [{"from": "free SnCl4's Sn bonded to 4 Cl", "eV": {"r²SCAN": -3.4, "HSE06": -3.34, "PBEsol": -3.41}, "initial-state_part_in_r²SCAN_eV": -1.44, "final-state_part_in_r²SCAN_eV": -1.96}], "in_r²SCAN": {"bader_charge_without_and_with_the_hole_e": [1.43, 1.5], "species'_gain_of_bader_electrons_with_the_hole": 0.51, "correction_for_the_hole's_images_already_included_eV": 2.85}}, {"line": "Cl 2p3/2", "atom": "Cl2", "which_is": "Cl, bonded to Si of the surface", "atoms_like_it_with_itself": 1, "bond_lengths_ang": {"surface Si": [2.08]}, "height_over_the_clean_face's_outermost_heavy_atom_ang": 0.0, "binding_energy_eV": {"r²SCAN": 203.72, "HSE06": 203.72, "PBEsol": 203.66}, "shifts": [{"from": "free SnCl4's Cl bonded to Sn", "eV": {"r²SCAN": -2.55, "HSE06": -2.57, "PBEsol": -2.6}, "initial-state_part_in_r²SCAN_eV": -0.96, "final-state_part_in_r²SCAN_eV": -1.59}], "in_r²SCAN": {"bader_charge_without_and_with_the_hole_e": [-0.76, -0.02], "species'_gain_of_bader_electrons_with_the_hole": 0.16, "correction_for_the_hole's_images_already_included_eV": 2.65}}, {"line": "Cl 2p3/2", "atom": "Cl3", "which_is": "Cl in Cl3Sn, bonded to Sn", "atoms_like_it_with_itself": 3, "bond_lengths_ang": {"Sn": [2.35]}, "hydrogen_bonds": ["accepted from O, 2.43 Å from the H"], "height_over_the_clean_face's_outermost_heavy_atom_ang": 1.7, "binding_energy_eV": {"r²SCAN": 203.38, "HSE06": 203.4, "PBEsol": 203.35}, "shifts": [{"from": "free SnCl4's Cl bonded to Sn", "eV": {"r²SCAN": -2.9, "HSE06": -2.88, "PBEsol": -2.92}, "initial-state_part_in_r²SCAN_eV": -1.27, "final-state_part_in_r²SCAN_eV": -1.63}], "in_r²SCAN": {"bader_charge_without_and_with_the_hole_e": [-0.56, 0.09], "species'_gain_of_bader_electrons_with_the_hole": 0.32, "range_of_the_like_atoms'_initial-state_shifts_from_this_one_eV": [-0.04, 0.07], "correction_for_the_hole's_images_already_included_eV": 2.98}}, {"line": "Si 2p3/2", "atom": "Si4", "which_is": "surface Si bonded to H and 2 Si, and to Sn of the species", "atoms_like_it_with_itself": 1, "bond_lengths_ang": {"H": [1.5], "Si": [2.34, 2.34], "species Sn": [2.59]}, "height_over_the_clean_face's_outermost_heavy_atom_ang": -1.6, "binding_energy_eV": {"r²SCAN": 104.18, "HSE06": 104.31, "PBEsol": 104.26}, "shifts": [{"from": "the substrate's own line", "eV": {"r²SCAN": 0.61, "HSE06": 0.63, "PBEsol": 0.55}, "initial-state_part_in_r²SCAN_eV": 0.45, "final-state_part_in_r²SCAN_eV": 0.16}], "in_r²SCAN": {"bader_charge_without_and_with_the_hole_e": [0.58, -0.47], "correction_for_the_hole's_images_already_included_eV": 2.6}}, {"line": "Si 2p3/2", "atom": "Si5", "which_is": "surface Si bonded to O and 2 Si, and to Cl of the species", "atoms_like_it_with_itself": 1, "bond_lengths_ang": {"O": [1.65], "Si": [2.34, 2.34], "species Cl": [2.08]}, "height_over_the_clean_face's_outermost_heavy_atom_ang": -1.5, "binding_energy_eV": {"r²SCAN": 105.36, "HSE06": 105.46, "PBEsol": 105.29}, "shifts": [{"from": "the substrate's own line", "eV": {"r²SCAN": 1.79, "HSE06": 1.78, "PBEsol": 1.58}, "initial-state_part_in_r²SCAN_eV": 1.17, "final-state_part_in_r²SCAN_eV": 0.62}], "in_r²SCAN": {"bader_charge_without_and_with_the_hole_e": [1.35, 0.6], "correction_for_the_hole's_images_already_included_eV": 2.51}}], "agreement_of_the_functionals": {"shifts_whose_sign_they_agree_on": 5, "shifts_whose_sign_they_disagree_on": 0, "their_mean_span": "0.09 eV, or 4% of the shifts' mean size"}, "clean_face's_top_atoms'_binding_energies_in_r²SCAN_eV": ["Si bonded to O and 3 Si, 1.5 Å deep: 104.55", "Si bonded to H and 3 Si, 1.5 Å deep: 103.77", "Si bonded to 4 Si, 2.8 Å deep: 103.48"], "structure": {"about": "In Å, with z along the outward normal. The atoms with lines are numbered, and the rest of the species and the slab's nearest atoms follow.", "cell_ang": [[10.872, 0.0, 0.0], [0.0, 10.872, 0.0], [0.0, 0.0, 23.0]], "atoms": ["Sn1 0.00 0.00 0.00", "Cl2 -4.09 4.18 -0.97", "Cl3 -0.72 -2.10 0.78", "Si4 -0.09 0.27 -2.57", "Si5 -2.99 3.18 -2.42", "Cl -1.36 1.44 1.31", "Cl 2.09 0.34 1.01", "H 0.97 -0.78 -2.72", "O -1.99 2.14 -1.61", "H -1.94 2.22 -0.64", "Si 0.97 2.04 -3.68", "Si -1.84 -0.78 -3.70", "Si -4.46 1.89 -3.70", "Si -1.70 4.67 -3.68", "H -0.16 -4.08 -0.51", "H 2.82 -1.65 -0.42", "H -6.06 6.27 -1.04", "H -3.28 -1.99 -1.05", "O 2.27 -2.22 -0.97", "O -0.39 -4.94 -0.90", "Si 2.36 0.62 -4.99", "Si -0.42 -2.17 -4.99", "O -5.94 0.42 -0.95", "H -5.40 0.95 -0.35"]}, "run_times": ["the ground state of a slab in VASP, in PBEsol and then r²SCAN, with its answer to a field (89 atoms): 329 s on 16 vCPUs (AMD EPYC).", "the ground state of a slab in VASP, in PBEsol and then r²SCAN and then HSE06 (89 atoms): 786 s on 16 vCPUs (AMD EPYC).", "a core hole of a slab in VASP, in PBEsol and then r²SCAN, 5 runs (89 atoms): 193 to 427 s each on 16 vCPUs (AMD EPYC, Intel Xeon).", "a core hole of a slab in VASP, in PBEsol and then r²SCAN and then HSE06, 5 runs (89 atoms): 259 to 619 s each on 16 vCPUs (AMD EPYC, Intel Xeon)."]}